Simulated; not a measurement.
{"material": "amorphous SiO₂/largely crystalline HfO₂ with an oxide layer of 75% Ga and 25% Sn", "family": "dipole layers between amorphous silica and largely crystalline hafnia", "design": {"dopant": "Ga", "codopant": "Sn", "share": 25}, "added_cations_1e14_per_cm2": {"Ga": 5.44, "Sn": 1.81}, "method": "Learned potentials made this structure. NEP89 quenched the two films, and PET-MAD relaxed them, and then, with every mass set to 25 u, melted the middle of the stack at 5000 K, held it at 3200 K for 4.5 ps, cooled it to 1400 K in 9 ps and then to 100 K, and relaxed it. r²SCAN at 500 eV (PAW, Γ point, dipole correction) then relaxed it for up to 12 steps, towards 0.12 eV/Å. Atoms tagged 0 stayed where the potentials put them, and those tagged 2 moved as one body. The undoped stacks' and crystalline oxides' values were calculated beforehand in the DFT code, with the same PAW files. A threshold shift is the vacuum step of a blank, which is the same stack with a layer of HfO₂, less this stack's.", "check_against_measurements": "This method missed its check: for six elements, differences between mean shifts were 0.32 V off, where 0.25 was allowed and predicting no change gives 0.44. That supports a large change's direction, and not its size. The other quantities are unchecked. No measured shift was compared for Ga. No measured shift was compared for Sn.", "limits": "There is no silicon channel, gate metal or fixed charge, and the layer was put at the interface by hand. The potentials have no explicit long-range electrostatics. PET-MAD's energies favour large dipoles more than r²SCAN's do, so it probably exaggerates differences between layers. The slab's free faces can set its gap. The melt's height is fixed by an assumed volume for each oxide, which the added thickness mostly repeats.", "note": "This is one small glass. Its step scatters from glass to glass by 0.6 to 1.2 V, depending on the layer, so only the mean of many is a prediction. A state's shares are as the DFT code divides it among the atoms, and another division would give other shares.", "zero_of_the_shifts": "The blank only adds HfO₂ to HfO₂, which should shift nothing, yet its vacuum step lies 0.26 ± 0.05 V from that of the stack with no layer, for an unknown cause. So the zero of these shifts is unsure by about that much, and those from the blank were mostly more negative than the measured ones.", "threshold_shift_of_all_cells_V": {"mean": 0.078, "standard_error": 0.067, "cells": 119, "mean_from_the_stack_with_no_layer": 0.344}, "r2SCAN": {"vacuum_step_hafnia_less_silica_eV": -1.118, "slab_gap_eV": 3.428, "highest_filled_state_shares": {"Si": 0.0, "O": 0.95, "Hf": 0.01, "Ga": 0.02, "Sn": 0.01}, "lowest_empty_state_shares": {"Si": 0.02, "O": 0.59, "Hf": 0.05, "Ga": 0.13, "Sn": 0.21}, "threshold_shift_V": -0.422, "largest_force_left_eV_per_angstrom": 0.086, "dopants": {"Ga": {"effective_coordination_number": 4.15, "oxygen_bond_angstrom": 1.88, "share_of_its_oxygens_on_Si": 0.15, "share_of_its_oxygens_on_Hf": 0.65}, "Sn": {"effective_coordination_number": 4.33, "oxygen_bond_angstrom": 2.002, "share_of_its_oxygens_on_Si": 0.1, "share_of_its_oxygens_on_Hf": 0.6}}, "Si_O_Si_bridges": 46, "oxygens_on_one_Si": 4, "O_O_bonds": 0}, "structure_from_the_learned_potentials": {"cell_angstrom": [10.5, 10.5, 29.0], "elements": "Si O Si O O O O Si Si Si O Si Si O O O O O Si O O O Si Si O O Si O O Si Si O Si O O O O O Si O O Si O O O O O Si Si O O O O Si Si O O O O O O Si Si O O O O Si O Si O O O Hf Hf O Hf Hf O Hf Hf O O O O O O O O O Hf Hf Hf O O O O O O O Hf Hf Hf Hf O O O O Hf O O O Hf O O Hf O O O O O Hf O O O O O Hf O O O O Hf O Hf Hf Hf Hf O O O O O Hf O Ga Sn O O O O Ga O O O Ga O O Ga Sn Ga O O Ga O", "tags": "111110010000110110011101010101100001001110000101001011000001110010111011222111211211211111222111121211121212111112122212112122121112111112111221111111111111111111111", "positions_angstrom": [[6.118, 5.94, 9.456], [9.277, 9.758, 12.524], [1.66, 4.206, 10.55], [3.422, 1.226, 12.07], [7.276, 0.176, 9.93], [4.228, 0.771, 5.984], [3.615, 0.023, 8.339], [0.384, 6.633, 10.064], [8.544, 1.323, 6.1], [1.654, 8.799, 6.604], [7.317, 7.693, 6.082], [6.32, 3.353, 6.136], [8.046, 6.993, 11.228], [7.198, 2.987, 10.165], [10.498, 6.438, 8.526], [7.174, 5.731, 10.667], [9.584, 7.34, 10.728], [3.289, 8.769, 6.435], [4.272, 9.977, 6.954], [5.017, 10.065, 10.847], [0.728, 0.688, 12.181], [8.01, 6.789, 12.802], [1.027, 1.058, 5.816], [5.893, 3.012, 9.181], [3.034, 5.487, 8.001], [4.749, 2.074, 9.86], [7.544, 6.204, 6.724], [1.969, 7.152, 9.948], [8.376, 9.32, 7.964], [4.794, 1.138, 11.189], [7.357, 2.604, 11.748], [3.107, 3.1, 7.11], [0.102, 6.146, 6.946], [7.594, 2.522, 5.552], [7.888, 10.376, 5.684], [8.757, 1.79, 11.83], [9.104, 5.886, 6.417], [1.35, 9.315, 8.146], [1.938, 1.455, 11.47], [9.767, 0.193, 9.971], [0.456, 5.228, 10.893], [2.081, 4.222, 7.646], [1.308, 1.248, 7.421], [0.946, 4.78, 6.638], [2.177, 1.953, 5.037], [1.593, 3.027, 11.641], [8.712, 1.345, 7.745], [6.567, 9.606, 10.984], [7.343, 9.203, 6.684], [6.665, 4.953, 6.144], [5.504, 1.369, 19.197], [1.139, 9.95, 5.557], [6.773, 9.604, 12.601], [3.248, 6.173, 9.502], [8.544, 0.18, 8.868], [5.803, 9.532, 7.076], [6.145, 2.661, 7.615], [0.892, 7.412, 6.296], [7.179, 6.339, 8.303], [7.259, 3.781, 12.897], [1.41, 3.676, 9.031], [9.718, 0.504, 11.59], [2.012, 0.276, 8.532], [4.918, 3.121, 5.299], [3.096, 4.948, 10.58], [10.025, 1.533, 5.455], [1.905, 0.95, 9.958], [8.048, 9.678, 13.595], [5.411, 4.532, 9.136], [3.613, 2.255, 5.81], [4.736, 6.854, 9.593], [7.118, 8.171, 10.553], [2.064, 9.701, 22.114], [9.07, 8.03, 23.244], [0.331, 5.593, 21.636], [1.166, 4.667, 16.311], [9.079, 2.703, 21.017], [0.264, 6.17, 17.417], [9.08, 4.604, 22.141], [0.874, 4.19, 14.386], [5.626, 7.788, 19.507], [7.321, 6.785, 23.372], [5.162, 2.27, 14.791], [7.386, 1.155, 20.86], [5.568, 1.637, 22.818], [3.624, 7.785, 15.238], [8.985, 1.942, 19.068], [4.06, 4.909, 15.748], [3.386, 9.546, 17.22], [7.329, 6.507, 19.718], [3.811, 0.302, 22.651], [7.312, 0.301, 22.662], [5.568, 8.038, 23.237], [6.472, 10.093, 17.14], [3.857, 3.636, 20.683], [9.068, 7.5, 17.525], [4.04, 9.065, 19.7], [3.823, 9.224, 23.954], [1.56, 9.75, 19.04], [9.071, 1.634, 22.834], [0.167, 0.755, 18.724], [6.512, 0.976, 15.653], [3.627, 0.463, 18.817], [3.831, 5.596, 21.634], [3.916, 6.419, 19.699], [2.07, 1.638, 22.816], [9.25, 9.859, 19.058], [2.059, 7.131, 21.437], [7.538, 4.14, 17.299], [3.657, 1.107, 20.844], [2.281, 7.032, 17.697], [8.233, 8.576, 14.752], [2.077, 2.706, 21.037], [5.581, 4.61, 22.131], [9.28, 4.851, 17.776], [0.31, 0.3, 22.661], [5.561, 7.13, 21.432], [3.82, 6.783, 23.375], [7.052, 9.133, 19.633], [0.316, 9.22, 23.962], [2.071, 1.889, 19.031], [7.386, 0.578, 18.831], [7.31, 9.222, 23.963], [9.781, 5.256, 14.413], [2.08, 4.608, 22.133], [0.321, 6.779, 23.381], [7.309, 3.687, 20.543], [7.336, 5.594, 21.634], [0.327, 3.76, 20.562], [10.179, 2.5, 14.192], [5.027, 5.687, 13.339], [5.57, 9.702, 22.102], [2.233, 3.019, 17.182], [0.298, 6.8, 19.482], [4.127, 5.651, 17.652], [8.828, 7.928, 19.49], [5.585, 2.633, 20.988], [2.067, 8.033, 23.243], [2.785, 4.432, 18.38], [5.314, 7.45, 17.504], [0.297, 1.193, 20.822], [9.073, 7.126, 21.436], [9.064, 9.697, 22.117], [2.29, 7.941, 19.492], [3.727, 1.621, 17.06], [3.54, 6.22, 14.295], [5.474, 4.137, 14.392], [2.223, 2.454, 15.06], [4.915, 10.28, 15.07], [7.164, 4.72, 15.364], [7.3, 2.153, 17.089], [9.421, 8.644, 16.103], [5.829, 4.699, 18.036], [0.503, 1.998, 17.104], [6.023, 1.711, 12.089], [3.488, 1.015, 15.261], [2.1, 5.472, 13.569], [1.946, 10.31, 15.08], [4.93, 8.901, 16.383], [0.38, 1.09, 15.278], [2.175, 8.633, 16.066], [9.922, 10.347, 16.551], [0.559, 7.736, 15.946], [8.158, 5.261, 13.744], [7.937, 0.596, 14.398]]}, "structure_after_r2SCAN": {"cell_angstrom": [10.5, 10.5, 29.0], "elements": "Si O Si O O O O Si Si Si O Si Si O O O O O Si O O O Si Si O O Si O O Si Si O Si O O O O O Si O O Si O O O O O Si Si O O O O Si Si O O O O O O Si Si O O O O Si O Si O O O Hf Hf O Hf Hf O Hf Hf O O O O O O O O O Hf Hf Hf O O O O O O O Hf Hf Hf Hf O O O O Hf O O O Hf O O Hf O O O O O Hf O O O O O Hf O O O O Hf O Hf Hf Hf Hf O O O O O Hf O Ga Sn O O O O Ga O O O Ga O O Ga Sn Ga O O Ga O", "tags": "111110010000110110011101010101100001001110000101001011000001110010111011222111211211211111222111121211121212111112122212112122121112111112111221111111111111111111111", "positions_angstrom": [[6.12, 5.962, 9.461], [9.3, 9.774, 12.447], [1.673, 4.227, 10.538], [3.461, 1.284, 12.084], [7.287, 0.204, 9.927], [4.228, 0.771, 5.984], [3.615, 0.023, 8.339], [0.394, 6.653, 10.057], [8.544, 1.323, 6.1], [1.654, 8.799, 6.604], [7.317, 7.693, 6.082], [6.32, 3.353, 6.136], [8.062, 7.04, 11.21], [7.241, 3.02, 10.131], [10.498, 6.438, 8.526], [7.176, 5.776, 10.672], [9.596, 7.376, 10.695], [3.289, 8.769, 6.435], [4.272, 9.977, 6.954], [5.039, 10.115, 10.876], [0.76, 0.719, 12.18], [8.072, 6.853, 12.784], [1.027, 1.058, 5.816], [5.917, 3.035, 9.178], [3.034, 5.487, 8.001], [4.774, 2.107, 9.87], [7.544, 6.204, 6.724], [1.977, 7.164, 9.936], [8.376, 9.32, 7.964], [4.84, 1.191, 11.21], [7.43, 2.656, 11.716], [3.107, 3.1, 7.11], [0.102, 6.146, 6.946], [7.594, 2.522, 5.552], [7.888, 10.376, 5.684], [8.822, 1.829, 11.778], [9.104, 5.886, 6.417], [1.35, 9.315, 8.146], [1.977, 1.481, 11.468], [9.796, 0.203, 9.935], [0.468, 5.246, 10.889], [2.081, 4.222, 7.646], [1.308, 1.248, 7.421], [0.946, 4.78, 6.638], [2.177, 1.953, 5.037], [1.63, 3.054, 11.63], [8.712, 1.345, 7.745], [6.584, 9.642, 10.992], [7.343, 9.203, 6.684], [6.665, 4.953, 6.144], [5.701, 1.625, 19.07], [1.139, 9.95, 5.557], [6.805, 9.635, 12.604], [3.255, 6.189, 9.49], [8.544, 0.18, 8.868], [5.803, 9.532, 7.076], [6.145, 2.661, 7.615], [0.892, 7.412, 6.296], [7.179, 6.339, 8.303], [7.396, 3.858, 12.84], [1.417, 3.678, 9.03], [9.762, 0.531, 11.548], [2.012, 0.276, 8.532], [4.918, 3.121, 5.299], [3.11, 4.962, 10.563], [10.025, 1.533, 5.455], [1.933, 0.953, 9.963], [8.105, 9.748, 13.556], [5.423, 4.551, 9.14], [3.613, 2.255, 5.81], [4.739, 6.875, 9.578], [7.129, 8.214, 10.541], [2.281, 9.945, 21.975], [9.287, 8.273, 23.105], [0.548, 5.837, 21.497], [1.356, 4.854, 16.191], [9.293, 2.946, 20.885], [0.467, 6.369, 17.302], [9.296, 4.847, 22.003], [1.057, 4.386, 14.277], [5.842, 8.009, 19.361], [7.537, 7.028, 23.233], [5.302, 2.468, 14.663], [7.592, 1.397, 20.72], [5.785, 1.881, 22.68], [3.791, 7.98, 15.095], [9.184, 2.198, 18.923], [4.232, 5.098, 15.626], [3.538, 9.701, 17.124], [7.545, 6.741, 19.582], [4.028, 0.546, 22.512], [7.529, 0.545, 22.524], [5.784, 8.282, 23.099], [6.568, 10.31, 17.037], [4.072, 3.882, 20.56], [9.288, 7.715, 17.431], [4.264, 9.299, 19.575], [4.039, 9.468, 23.815], [1.75, 9.976, 18.952], [9.287, 1.877, 22.696], [0.367, 0.982, 18.614], [6.638, 1.178, 15.544], [3.836, 0.684, 18.687], [4.047, 5.84, 21.496], [4.133, 6.645, 19.558], [2.286, 1.881, 22.678], [9.445, 10.103, 18.924], [2.276, 7.374, 21.299], [7.733, 4.294, 17.257], [3.866, 1.348, 20.708], [2.472, 7.214, 17.569], [8.306, 8.677, 14.732], [2.297, 2.95, 20.901], [5.798, 4.854, 21.992], [9.467, 5.069, 17.634], [0.526, 0.543, 22.522], [5.778, 7.374, 21.293], [4.037, 7.026, 23.236], [7.256, 9.363, 19.486], [0.533, 9.463, 23.824], [2.288, 2.119, 18.898], [7.574, 0.808, 18.697], [7.526, 9.466, 23.824], [9.974, 5.476, 14.321], [2.296, 4.851, 21.994], [0.538, 7.022, 23.242], [7.524, 3.936, 20.392], [7.552, 5.838, 21.495], [0.541, 3.999, 20.429], [10.308, 2.719, 14.111], [5.186, 5.852, 13.207], [5.786, 9.946, 21.963], [2.439, 3.219, 17.051], [0.513, 6.999, 19.367], [4.315, 5.858, 17.524], [9.038, 8.169, 19.366], [5.795, 2.879, 20.857], [2.283, 8.277, 23.104], [2.979, 4.63, 18.253], [5.5, 7.647, 17.368], [0.5, 1.438, 20.686], [9.29, 7.37, 21.297], [9.281, 9.941, 21.978], [2.512, 8.169, 19.339], [3.915, 1.794, 16.904], [3.706, 6.416, 14.154], [5.638, 4.334, 14.293], [2.393, 2.665, 14.914], [5.06, 10.473, 14.945], [7.337, 4.828, 15.302], [7.488, 2.316, 16.969], [9.6, 8.818, 15.98], [6.01, 4.894, 17.925], [0.716, 2.171, 16.967], [6.091, 1.773, 12.076], [3.653, 1.225, 15.089], [2.274, 5.657, 13.427], [2.117, 10.524, 14.948], [5.089, 9.097, 16.258], [0.537, 1.287, 15.146], [2.346, 8.848, 15.91], [10.089, 10.53, 16.388], [0.745, 7.927, 15.814], [8.342, 5.328, 13.708], [8.044, 0.702, 14.296]]}, "run_times": ["melt and quench of 2 cells with the learned potential PET-MAD, 64 runs (165 atoms): 4,170 to 7,216 s each on 4 vCPUs (AMD EPYC).", "r²SCAN relaxation, 128 runs (165 atoms): 129 to 1,462 s each on 16 vCPUs (AMD EPYC, Intel Xeon).", "HSE06 single point, 4 runs (165 atoms): 573 to 1,313 s each on 16 vCPUs (AMD EPYC, Intel Xeon)."]}